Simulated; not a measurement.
{"formula": "C18H12N2O", "space_group": "Pc", "property": "electric field gradients and quadrupole couplings", "method": {"name": "r²SCAN+rVV10", "program": "dft", "known_error": "In our tests on 74 crystals, 83 quadrupole couplings of various elements lay typically 10% from the measured ones, and within 25% four times in five, though small ones can be far off."}, "notes": ["The gradients are for atoms at rest. Vzz is the tensor's principal value of largest size. A coupling is the size of eQVzz/h, for the isotope's tabulated quadrupole moment Q (Stone, IAEA, INDC(NDS)-0833, 2021). A site's number counts its element's sites in the structure's order.", "Our tests had no ²H, and no ¹⁴N in a molecule. Where water or a CH₃, NH₃ or NH₄ group turns, a measured coupling is an average, and can be far smaller.", "The remaining notes are on the crystal's structure and ground state.", "In a crystal of molecules, the gap in r²SCAN+rVV10 was typically 35 to 45% narrower than by G₀W₀ in our tests."], "caution": "Some of these results are doubtful; see the notes after them.", "values": {"sites": {"C1": {"Vzz_1e21_V_per_m2": 3.12, "asymmetry": 0.07}, "C2": {"Vzz_1e21_V_per_m2": 2.81, "asymmetry": 0.2}, "C3": {"Vzz_1e21_V_per_m2": -2.78, "asymmetry": 0.92}, "C4": {"Vzz_1e21_V_per_m2": 2.49, "asymmetry": 0.46}, "C5": {"Vzz_1e21_V_per_m2": 2.85, "asymmetry": 0.3}, "C6": {"Vzz_1e21_V_per_m2": 3.17, "asymmetry": 0.1}, "C7": {"Vzz_1e21_V_per_m2": 3.39, "asymmetry": 0.16}, "C8": {"Vzz_1e21_V_per_m2": 2.67, "asymmetry": 0.15}, "C9": {"Vzz_1e21_V_per_m2": 3.19, "asymmetry": 0.1}, "C10": {"Vzz_1e21_V_per_m2": 2.28, "asymmetry": 0.57}, "C11": {"Vzz_1e21_V_per_m2": 2.69, "asymmetry": 0.28}, "C12": {"Vzz_1e21_V_per_m2": 2.94, "asymmetry": 0.21}, "C13": {"Vzz_1e21_V_per_m2": 3.1, "asymmetry": 0.07}, "C14": {"Vzz_1e21_V_per_m2": 3.08, "asymmetry": 0.23}, "C15": {"Vzz_1e21_V_per_m2": -3.01, "asymmetry": 0.24}, "C16": {"Vzz_1e21_V_per_m2": -1.58, "asymmetry": 0.45}, "C17": {"Vzz_1e21_V_per_m2": 3.12, "asymmetry": 0.11}, "C18": {"Vzz_1e21_V_per_m2": -2.98, "asymmetry": 0.59}, "H1": {"Vzz_1e21_V_per_m2": 2.79, "asymmetry": 0.07, "isotope": "2H", "quadrupole_coupling_size_MHz": 0.193, "highest_NQR_line_MHz": 0.148}, "H2": {"Vzz_1e21_V_per_m2": 2.86, "asymmetry": 0.06, "isotope": "2H", "quadrupole_coupling_size_MHz": 0.198, "highest_NQR_line_MHz": 0.152}, "H3": {"Vzz_1e21_V_per_m2": 2.86, "asymmetry": 0.06, "isotope": "2H", "quadrupole_coupling_size_MHz": 0.198, "highest_NQR_line_MHz": 0.151}, "H4": {"Vzz_1e21_V_per_m2": 2.94, "asymmetry": 0.06, "isotope": "2H", "quadrupole_coupling_size_MHz": 0.203, "highest_NQR_line_MHz": 0.156}, "H5": {"Vzz_1e21_V_per_m2": 2.69, "asymmetry": 0.06, "isotope": "2H", "quadrupole_coupling_size_MHz": 0.186, "highest_NQR_line_MHz": 0.142}, "H6": {"Vzz_1e21_V_per_m2": 2.76, "asymmetry": 0.08, "isotope": "2H", "quadrupole_coupling_size_MHz": 0.191, "highest_NQR_line_MHz": 0.147}, "H7": {"Vzz_1e21_V_per_m2": 2.82, "asymmetry": 0.05, "isotope": "2H", "quadrupole_coupling_size_MHz": 0.195, "highest_NQR_line_MHz": 0.149}, "H8": {"Vzz_1e21_V_per_m2": 2.9, "asymmetry": 0.08, "isotope": "2H", "quadrupole_coupling_size_MHz": 0.2, "highest_NQR_line_MHz": 0.154}, "H9": {"Vzz_1e21_V_per_m2": 2.86, "asymmetry": 0.06, "isotope": "2H", "quadrupole_coupling_size_MHz": 0.198, "highest_NQR_line_MHz": 0.151}, "H10": {"Vzz_1e21_V_per_m2": 2.71, "asymmetry": 0.07, "isotope": "2H", "quadrupole_coupling_size_MHz": 0.187, "highest_NQR_line_MHz": 0.144}, "H11": {"Vzz_1e21_V_per_m2": 2.89, "asymmetry": 0.07, "isotope": "2H", "quadrupole_coupling_size_MHz": 0.2, "highest_NQR_line_MHz": 0.154}, "H12": {"Vzz_1e21_V_per_m2": 2.9, "asymmetry": 0.05, "isotope": "2H", "quadrupole_coupling_size_MHz": 0.2, "highest_NQR_line_MHz": 0.152}, "O": {"Vzz_1e21_V_per_m2": -14.6, "asymmetry": 0.31, "isotope": "17O", "quadrupole_coupling_size_MHz": 9.05, "highest_NQR_line_MHz": 2.67}, "N1": {"Vzz_1e21_V_per_m2": -10.7, "asymmetry": 0.45, "Vzz_axis": "at 56° to its shortest bond (to C)", "isotope": "14N", "quadrupole_coupling_size_MHz": 5.27, "highest_NQR_line_MHz": 4.55}, "N2": {"Vzz_1e21_V_per_m2": -6.25, "asymmetry": 0.16, "Vzz_axis": "at 89° to its shortest bond (to C)", "isotope": "14N", "quadrupole_coupling_size_MHz": 3.09, "highest_NQR_line_MHz": 2.44}}}, "structure": {"cell": {"a": 5.376, "b": 9.494, "c": 12.332, "beta": 100.55}, "sites": [["C", "2a", 0, -0.0079, 0], ["C", "2a", 0.0443, 0.1057, 0.0719], ["C", "2a", 0.1562, 0.2437, 0.3061], ["C", "2a", 0.1717, 0.3622, 0.3816], ["C", "2a", 0.2159, 0.3257, 0.6944], ["C", "2a", 0.2491, 0.2148, 0.7674], ["C", "2a", 0.376, 0.4566, 0.1222], ["C", "2a", 0.4002, 0.4325, 0.7005], ["C", "2a", 0.4696, 0.2073, 0.8485], ["C", "2a", 0.5546, 0.3533, 0.128], ["C", "2a", 0.6187, 0.4275, 0.7855], ["C", "2a", 0.6504, 0.3118, 0.8579], ["C", "2a", 0.6604, 0.0845, 0.5893], ["C", "2a", 0.7041, 0.0287, 0.162], ["C", "2a", 0.7645, 0.3514, 0.2154], ["C", "2a", 0.8003, 0.4604, 0.2937], ["C", "2a", 0.807, 0.1026, 0.5083], ["C", "2a", 0.8956, 0.1235, 0.1517], ["H", "2a", 0.1162, 0.0216, 0.4376], ["H", "2a", 0.0486, 0.3319, 0.6302], ["H", "2a", 0.109, 0.1317, 0.761], ["H", "2a", 0.1924, 0.1808, 0.0662], ["H", "2a", 0.2131, 0.4554, 0.0554], ["H", "2a", 0.3365, 0.3635, 0.4478], ["H", "2a", 0.4994, 0.1165, 0.9029], ["H", "2a", 0.5377, 0.2722, 0.0658], ["H", "2a", 0.5093, 0.1576, 0.596], ["H", "2a", 0.5881, 0.0452, 0.2242], ["H", "2a", 0.7664, 0.1892, 0.4506], ["H", "2a", 0.8204, 0.3059, 0.9202], ["O", "2a", 0.3146, 0.1489, 0.3146], ["N", "2a", 0.0054, 0.4616, 0.3775], ["N", "2a", 0.9389, 0.2429, 0.225]], "relaxed_in": "r²SCAN+rVV10", "starting_structure": "a measured one from the Crystallography Open Database"}, "ground_state": {"method": "r²SCAN+rVV10", "program": "dft", "energy_above_hull_meV_per_atom": 199, "magnetic_order": "none"}, "notes_on_the_results": {"notes": ["By Löwdin's projections, N1's p orbital along the axis of Vzz holds 1.62 electrons, and the two across it 1.12 each on average; N2's p orbital along the axis of Vzz holds 1.50 electrons, and the two across it 1.19 each on average. These counts move charge from anions to cations, so they compare only between sites with like neighbours, and to about 0.03 electron. In our tests such counts followed large changes of a gradient, but not always those of about 10%.", "Where the asymmetry is near 1, Vzz's sign and axis say little.", "The remaining notes are on the crystal's structure and ground state.", "Its volume ends 6% smaller than in the measured structure from which it began. The calculation leaves out thermal and zero-point expansion."]}, "run_times": {"this_property": ["r²SCAN+rVV10 single point with electric field gradients (66 atoms, 72 k-points): 19 s on 16 vCPUs (AMD EPYC).", "r²SCAN+rVV10 single point (66 atoms, 72 k-points): 80 s on 16 vCPUs (Intel Xeon).", "Together these used 26 vCPU-minutes."]}}